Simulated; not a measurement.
{"formula": "CaCu6Zn6", "space_group": "Immm", "property": "electric field gradients and quadrupole couplings", "method": {"name": "r²SCAN", "program": "dft", "known_error": "In our tests on 74 crystals, 83 quadrupole couplings of various elements lay typically 10% from the measured ones, and within 25% four times in five, though small ones can be far off."}, "notes": ["The gradients are for atoms at rest. Vzz is the tensor's principal value of largest size. A coupling is the size of eQVzz/h, for the isotope's tabulated quadrupole moment Q (Stone, IAEA, INDC(NDS)-0833, 2021). A site's number counts its element's sites in the structure's order."], "caution": "Some of these results are doubtful; see the notes after them.", "structure": {"cell": {"a": 4.881, "b": 8.558, "c": 8.711}, "sites": [["Ca", "2a", 0, 0, 0], ["Cu", "4h", 0, 0.2705, 0.5], ["Cu", "8k", 0.25, 0.25, 0.25], ["Zn", "4g", 0, 0.3481, 0], ["Zn", "4i", 0, 0, 0.3518], ["Zn", "4j", 0.5, 0, 0.2084]], "relaxed_in": "r²SCAN", "starting_structure": "a calculated one from the Alexandria database"}, "values": {"sites": {"Ca": {"Vzz_1e21_V_per_m2": 1.22, "asymmetry": 0.05, "isotope": "43Ca", "quadrupole_coupling_size_MHz": 1.2, "highest_NQR_line_MHz": 0.258}, "Cu1": {"Vzz_1e21_V_per_m2": -4.43, "asymmetry": 0.15, "Vzz_axis": "along c", "isotope": "63Cu", "quadrupole_coupling_size_MHz": 23.6, "highest_NQR_line_MHz": 11.8}, "Cu2": {"Vzz_1e21_V_per_m2": -3.25, "asymmetry": 0.41, "Vzz_axis": "at 28° to its shortest bond (to Cu)", "isotope": "63Cu", "quadrupole_coupling_size_MHz": 17.3, "highest_NQR_line_MHz": 8.88}, "Zn1": {"Vzz_1e21_V_per_m2": 2.78, "asymmetry": 0.92, "isotope": "67Zn", "quadrupole_coupling_size_MHz": 8.2, "highest_NQR_line_MHz": 2.2}, "Zn2": {"Vzz_1e21_V_per_m2": -3.61, "asymmetry": 0.61, "isotope": "67Zn", "quadrupole_coupling_size_MHz": 10.6, "highest_NQR_line_MHz": 3.0}, "Zn3": {"Vzz_1e21_V_per_m2": -6.16, "asymmetry": 0.25, "isotope": "67Zn", "quadrupole_coupling_size_MHz": 18.2, "highest_NQR_line_MHz": 5.38}}}, "ground_state": {"method": "r²SCAN", "program": "dft", "energy_above_hull_meV_per_atom": 12, "magnetic_order": "none"}, "notes_on_the_results": {"notes": ["By Löwdin's projections, Cu1's d orbitals hold 9.80 electrons, and dxy + dx²−y² − (dxz + dyz)/2 − dz² is +0.01, with z along the axis of Vzz; Cu2's d orbitals hold 9.80 electrons, and dxy + dx²−y² − (dxz + dyz)/2 − dz² is +0.01, with z along the axis of Vzz. These counts move charge from anions to cations, so they compare only between sites with like neighbours, and to about 0.03 electron. A positive imbalance makes Vzz more positive, but uneven p orbitals, which aren't counted, often outweigh it.", "At Ca, Zn1, Zn2 and Zn3, a coarser mesh of k-points may change the gradient by up to a quarter, or by 0.04 × 10²¹ V/m² where it is small.", "Where the asymmetry is near 1, Vzz's sign and axis say little."]}, "run_times": {"this_property": ["r²SCAN single point with electric field gradients, 2 runs (13 atoms): 16 s (500 k-points) and 24 s (1,215 k-points) on 16 vCPUs (AMD EPYC).", "r²SCAN single point (13 atoms, 500 k-points): 26 s on 16 vCPUs (AMD EPYC).", "Together these used 18 vCPU-minutes."]}}